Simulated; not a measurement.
{"formula": "Cd4Te3S", "space_group": "Pmn2_1", "property": "surface energy and band edges", "of": {"face": "(0 1 0)", "termination": "Cd2Te2, with CdS at 1.20 Å beneath it as cut"}, "method": {"name": "r²SCAN+rVV10 on a slab, with HSE06 for the band edges that are marked so", "program": "dft", "known_error": "In our tests on ten faces, ionisation energies were on average 0.4 eV off in HSE06 and 0.8 in r²SCAN, and up to 1.1 and 1.7 too low (MgO), and seven faces' affinities 0.3 and 0.4 eV off on average, and up to 0.9 and 1.2; the surface energy is untested."}, "notes": ["The band edges are the crystal's own, and leave out the face's states in the gap.", "The cut breaks 6.1 Cd–Te (2.82 Å) bonds per nm², for the two new faces together.", "The slab is bare and stoichiometric. A learned potential (PET-OMat) chose its cut and starting positions, from which r²SCAN+rVV10 relaxed it, with its middle held. A reconstruction may have been missed.", "The remaining notes are on the crystal's structure and ground state.", "The gap in r²SCAN+rVV10 is typically 20 to 30% too narrow, by our tests.", "With spin–orbit coupling a gap in r²SCAN+rVV10 is usually too narrow, so it needn't be nearer the real one than the gap without."], "caution": "The crystal's structure or ground state is in some doubt; see the notes after the results.", "structure": {"cell": {"a": 8.967, "b": 7.758, "c": 7.35}, "sites": [["Cd", "2a", 0, 0.1373, 0], ["Cd", "2a", 0, 0.8262, 0.4629], ["Cd", "4b", 0.2339, 0.6756, 0.0019], ["Te", "2a", 0, 0.1593, 0.6167], ["Te", "4b", 0.248, 0.3298, 0.1184], ["S", "2a", 0, 0.8284, 0.1166]], "relaxed_in": "r²SCAN+rVV10", "starting_structure": "a calculated one from the Alexandria database", "slab": {"atoms": 48, "thickness_A": 23.3, "surface_cell": {"a": 7.35, "b": 8.97, "gamma": 90.0}}}, "values": {"surface_energy_J_per_m2": 0.36, "ionisation_energy_eV": 5.69, "electron_affinity_eV": 4.47, "ionisation_energy_hse06_eV": 5.94, "electron_affinity_hse06_eV": 4.29, "gap_at_face_eV": 1.09, "filled_surface_states_above_valence_top_eV": 0.13, "tensile_surface_stress_averaged_over_directions_N_per_m": 0.3, "outer_atoms_move_out_from_slab_middle_A": {"Cd": -0.66, "Te": 0.25}}, "ground_state": {"method": "r²SCAN+rVV10", "program": "dft", "energy_above_hull_meV_per_atom": 14, "magnetic_order": "none"}, "notes_on_the_results": {"notes": ["The values leave out spin–orbit coupling, which takes the crystal's gap from 1.22 to 1.03 eV, and can move both band edges.", "Another cut of this face gives 0.39 J/m².", "The remaining notes are on the crystal's structure and ground state.", "The ground state's band edges weren't searched for again with spin–orbit coupling, so its gap with that may be too wide."]}, "run_times": {"this_property": ["The learned potential PET-OMat, first guess at the structure, which DFT may not use (16 atoms): 7 s on 4 vCPUs (AMD EPYC).", "The learned potential PET-OMat, screening and relaxations of candidate slabs, 3 runs (at most 128 atoms): from 44 s (1 face) to 6.5 min (13 faces) on 16 vCPUs (AMD EPYC), summing to 8.1 min.", "r²SCAN+rVV10 relaxation in a fixed cell, 10 runs (cell with vacuum): from 51 s (32 atoms, 6 k-points, 6 steps) to 93 s (32 atoms, 6 k-points, 4 steps) on 16 vCPUs (Intel Xeon), summing to 12 min.", "r²SCAN+rVV10 single point, 14 runs (cell with vacuum): from 18 s (32 atoms, 4 k-points) to 75 s (48 atoms, 9 k-points) on 16 vCPUs (Intel Xeon), summing to 9.2 min.", "r²SCAN+rVV10 single point, 5 runs: from 24 s (16 atoms, 3×3×3 k-mesh) to 56 s (32 atoms, 4 k-points, cell with vacuum) on 4 vCPUs (Intel Xeon), summing to 3.5 min.", "r²SCAN+rVV10 single point with band energies, 5 runs (48 atoms, cell with vacuum): from 81 s (6 k-points, bands at 14 k-points) to 3.2 min (9 k-points, bands at 16 k-points) on 16 vCPUs (Intel Xeon), summing to 12 min.", "r²SCAN+rVV10 single point with band energies, 2 runs (16 atoms, bands at 1 k-point): 22 s (3×3×3 k-mesh) and 28 s (36 k-points) on 4 vCPUs (Intel Xeon).", "HSE06 single point (16 atoms, 36 k-points): 48 s on 32 vCPUs (Intel Xeon).", "HSE06 single point, 5 runs (32 atoms, 4 k-points, cell with vacuum): 97 s to 2.3 min each on 16 vCPUs (Intel Xeon), summing to 10 min.", "Together these used 14 vCPU-hours.", "These runs were for 5 cuts of its faces together."]}}